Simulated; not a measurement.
{"formula": "Zr6PdC4", "space_group": "Cmcm", "property": "optical response and colour of a metal", "method": {"name": "r²SCAN", "program": "dft", "known_error": "In our tests on 21 metals, its reflectance near 633 nm missed the measured one by 4 percentage points in the median, but by 19 to 28 in copper, TiN and AuAl₂, and in an earlier test by 38 in VN."}, "notes": ["The spectrum is that of independent particles, without local fields or spin–orbit coupling. The free electrons' damping isn't calculated, but taken as 0.1 eV. The transitions between bands are smeared by 0.1 eV, and their lifetimes, which would smooth peaks and dips, are left out.", "A reflectance is a flat surface's at normal incidence, and the colour is that of its mirror reflection in daylight. They and ε are means over polarisations. The film is free-standing and has that mean ε, and the sunlight is AM1.5G. The sphere is far smaller than the wavelength, and a value for a range is a mean over photon energy.", "The lowest plasmon is taken as the first energy at which ε₁ rises through zero with an ε₂ under 2, or under 5 if that zero is sharp. The strongest peak of energy loss can lie far higher. Over 8 eV ε₁ often grazes zero, so the plasmon can be many eV wide, and another zero could have counted. Its energy hasn't been tested against measurement."], "structure": {"cell": {"a": 3.368, "b": 11.197, "c": 17.746}, "sites": [["Zr", "4a", 0, 0, 0], ["Zr", "4c", 0, 0.1544, 0.25], ["Zr", "8f", 0, 0.2761, 0.5775], ["Zr", "8f", 0, 0.4597, 0.1507], ["Pd", "4c", 0, 0.8361, 0.25], ["C", "8f", 0, 0.0893, 0.1221], ["C", "8f", 0, 0.3609, 0.0395]], "relaxed_in": "r²SCAN", "starting_structure": "a calculated one from the Alexandria database"}, "values": {"unscreened_plasma_energy_of_free_electrons_eV": 2.71, "least_unscreened_plasma_energy_over_polarisations_eV": 1.65, "polarisation_of_plasmon_and_onset": "along a", "lowest_plasmon_eV": 16.07, "interband_onset_eV": null, "reflectance_percent": {"450 nm": 42, "550 nm": 41, "633 nm": 44, "650 nm": 44}, "permittivity_at_633_nm": {"ε1": 2.4, "ε2": 13}, "interband_ε2": {"0.5 eV": 57, "0.75 eV": 46, "1 eV": 37, "1.25 eV": 26, "1.5 eV": 18, "2 eV": 13, "3 eV": 12, "5 eV": 9.4}, "colour_CIELAB": {"L*": 71, "a*": 1, "b*": 0, "C*": 1}, "sunlight_absorbed_by_an_opaque_piece_percent": 48, "daylight_through_a_10_nm_film_percent": 34, "width_of_hyperbolic_range_eV": 0.0, "absorption_of_a_small_sphere_in_water_um2_per_um3": {"400 to 700 nm": 16, "700 to 1350 nm": 6.8}, "mean_interband_ε2_from_800_to_2500_nm": 35}, "ground_state": {"method": "r²SCAN", "program": "dft", "energy_above_hull_meV_per_atom": 3, "magnetic_order": "none"}, "notes_on_the_results": {"notes": ["The free electrons' plasma energy is 2.71 eV (3.5 along a, 2.6 along b and 1.7 along c). The plasmon is given for light polarised along a, where the crystal conducts best. That polarisation's ε₁ first rises through zero at 1.80 eV, but with an ε₂ of 12 that is too damped to count as a plasmon. The lowest zero that is sharp, or has little loss, is the plasmon at 16.07 eV.", "For light polarised along a, the ε₂ of the transitions between bands is already over 1 at 0.3 eV, the lowest energy that is looked at, so no onset is given. A clear window, in which it stays under 1 just above the plasmon, is looked for only where the plasmon lies under 5 eV.", "At 633 nm, depending on the polarisation, it reflects 43% along a, 45% along b and 43% along c, a contrast of 3 points by the unrounded values.", "The absorption of a small sphere of it in water has no strong, clear peak between 0.5 and 5 eV, but rises to 47 μm² per μm³ by 5 eV. The sphere's plasmon needs ε₁ near −3.5 and a small ε₂.", "From 0.3 eV, the lowest energy that is looked at, to 1.33 eV, ε₁ is negative for one polarisation and positive for another, and that is the widest of several such stretches. But to count as hyperbolic it has to be larger in size than ε₂ in both, and no such range is 0.05 eV wide. Within that stretch it comes nearest at 0.98 eV, where ε is −15 + 42i along a, −11 + 41i along b and 12 + 34i along c."]}, "run_times": {"this_property": ["r²SCAN single point with independent-particle optics (22 atoms, 216 k-points, 108-point k-mesh for the optics, 280 bands, k·p interpolation between the k-points): 2.4 min on 16 vCPUs (Intel Xeon)."]}}